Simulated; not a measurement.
{"formula": "AuIn2Ga", "space_group": "R3m", "property": "Bader charges", "method": {"name": "r²SCAN, with Bader's analysis of the density", "program": "our DFT code", "known_error": "In our tests on over 100 crystals, our DFT code's and VASP's mean charges of an element differed by 0.01 e in the median, and by about 0.3 e at most, in perchlorates, where our DFT code's match a calculation with all the electrons."}, "notes": ["Sites are numbered by element in the order of the structure's list, and are given only where an element's atoms differ by 0.05 e or more.", "A Bader charge is not an oxidation state: in a salt it's usually smaller, and in an alloy it also counts how the atoms share the space.", "Our own script averages the atoms' charges, and gives any maximum of the density on a bond between two like atoms of a non-metal or metalloid to those atoms.", "Electrons between the atoms, as in an electride, count as an atom's unless the density has a maximum there.", "The values leave out spin–orbit coupling."], "values": {"mean_charges_e": {"Au": -0.96, "In": 0.44, "Ga": 0.08}, "charges_of_unlike_sites_e": {"In1": 0.51, "In2": 0.37}, "mean_basin_volumes_Å3": {"Au": 26.4, "In": 22.3, "Ga": 22.6}}, "structure": {"cell": {"a": 4.496, "c": 16.047}, "sites": [["Au", "3a", 0, 0, 0], ["In", "3a", 0, 0, 0.397], ["In", "3a", 0, 0, 0.59], ["Ga", "3a", 0, 0, 0.1687]], "relaxed_in": "r²SCAN", "starting_structure": "a calculated one from the Alexandria database"}, "ground_state": {"method": "r²SCAN", "program": "our DFT code", "energy_above_hull_meV_per_atom": 135, "magnetic_order": "none"}, "run_times": {"this_property": ["Our DFT code, r²SCAN single point with Bader charges (4 atoms, 2,560 k-points): 49 s on 4 vCPUs (Intel Xeon)."]}}